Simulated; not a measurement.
{"formula": "ScNb2Al4", "space_group": "I4/mmm", "property": "optical response and colour of a metal", "method": {"name": "r²SCAN", "program": "dft", "known_error": "In our tests on 21 metals, its reflectance near 633 nm missed the measured one by 4 percentage points in the median, but by 19 to 28 in copper, TiN and AuAl₂, and in an earlier test by 38 in VN."}, "notes": ["The spectrum is that of independent particles, without local fields or spin–orbit coupling. The free electrons' damping isn't calculated, but taken as 0.1 eV. The transitions between bands are smeared by 0.1 eV, and their lifetimes, which would smooth peaks and dips, are left out.", "A reflectance is a flat surface's at normal incidence, and the colour is that of its mirror reflection in daylight. They and ε are means over polarisations. The film is free-standing and has that mean ε, and the sunlight is AM1.5G. The sphere is far smaller than the wavelength, and a value for a range is a mean over photon energy.", "The lowest plasmon is taken as the first energy at which ε₁ rises through zero with an ε₂ under 2, or under 5 if that zero is sharp. The strongest peak of energy loss can lie far higher. Over 8 eV ε₁ often grazes zero, so the plasmon can be many eV wide, and another zero could have counted. Its energy hasn't been tested against measurement."], "values": {"unscreened_plasma_energy_of_free_electrons_eV": 3.66, "least_unscreened_plasma_energy_over_polarisations_eV": 3.59, "polarisation_of_plasmon_and_onset": "none, as they are those of the mean ε", "lowest_plasmon_eV": 16.59, "interband_onset_eV": null, "reflectance_percent": {"450 nm": 52, "550 nm": 50, "633 nm": 49, "650 nm": 49}, "permittivity_at_633_nm": {"ε1": 4.5, "ε2": 19}, "interband_ε2": {"0.5 eV": 35, "0.75 eV": 33, "1 eV": 39, "1.25 eV": 28, "1.5 eV": 21, "2 eV": 19, "3 eV": 12, "5 eV": 11}, "colour_CIELAB": {"L*": 76, "a*": 0, "b*": -1, "C*": 1}, "sunlight_absorbed_by_an_opaque_piece_percent": 46, "daylight_through_a_10_nm_film_percent": 24, "width_of_hyperbolic_range_eV": 0.0, "absorption_of_a_small_sphere_in_water_um2_per_um3": {"400 to 700 nm": 15, "700 to 1350 nm": 5.5}, "mean_interband_ε2_from_800_to_2500_nm": 31}, "structure": {"cell": {"a": 6.766, "c": 5.448}, "sites": [["Sc", "2a", 0, 0, 0], ["Nb", "4d", 0, 0.5, 0.25], ["Al", "8h", 0.3031, 0.3031, 0]], "relaxed_in": "r²SCAN", "starting_structure": "a calculated one, made by putting other elements into a structure from the Materials Project or the Crystallography Open Database and relaxing it with the learned potential PET-OMat"}, "ground_state": {"method": "r²SCAN", "program": "dft", "energy_above_hull_meV_per_atom": 17, "magnetic_order": "none"}, "notes_on_the_results": {"notes": ["The free electrons' plasma energy is 3.66 eV (3.6 across c and 3.8 along c). The mean ε₁ first rises through zero at 0.65 eV, but with an ε₂ of 36 that is too damped to count as a plasmon. The lowest zero that is sharp, or has little loss, is the plasmon at 16.59 eV.", "Up to 8 eV, the mean ε₂ of the transitions between bands has a local peak of 39 at 1.0 eV. It is already over 1 at 0.3 eV, the lowest energy that is looked at, so no onset is given. A clear window, in which it stays under 1 just above the plasmon, is looked for only where the plasmon lies under 5 eV.", "At 633 nm, depending on the polarisation, it reflects 50% across c and 47% along c, a contrast of 3 points.", "The absorption of a small sphere of it in water has no strong, clear peak between 0.5 and 5 eV, but rises to 47 μm² per μm³ by 5 eV. The sphere's plasmon needs ε₁ near −3.5 and a small ε₂.", "From 0.95 eV to 1.72 eV, ε₁ is negative for one polarisation and positive for another, and that is the widest of several such stretches. But to count as hyperbolic it has to be larger in size than ε₂ in both, and no such range is 0.05 eV wide. Within that stretch it comes nearest at 1.48 eV, where ε is 6.0 + 22i across c and −5.9 + 21i along c."]}, "run_times": {"this_property": ["r²SCAN single point with independent-particle optics (7 atoms, 8×8×8 k-mesh, 78 bands, k·p interpolation between the k-points): 48 s on 4 vCPUs (AMD EPYC)."]}}